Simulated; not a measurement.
{"formula": "C22H14Br2F4N6O2Zn", "space_group": "C2", "property": "relaxed structure and formation energy", "method": {"name": "r²SCAN+rVV10", "program": "dft", "known_error": "On molecular and organic crystals with hydrogen in our tests, none with a Hubbard U, it put 14 formation energies 0.1 eV per atom below their measured enthalpies, and made volumes 5% too small, on average. Its competing phases and elements may have used any of our builds. Put on one zero, their energies agreed within 0.13 meV per atom in nine of ten, but about one magnetic run in fifty ended in another state."}, "notes": ["The hull is built from a list of measured and predicted phases of these elements, in the same method. Most of those were relaxed by a learned potential and then loosely by DFT, which in a few left the potential's cell as it was.", "The formation energy leaves out zero-point energy, which matters with so much hydrogen, and in our tests those of compounds rich in N–H bonds lay 0.06 to 0.19 eV per atom below their measured enthalpies.", "The cohesive energy is relative to free atoms, and not to free molecules.", "An organic compound can lie far above the hull and still keep, since its bonds change only over high barriers.", "The groups are judged by their atoms' distances, and leave out bonds to metals.", "A label such as C1 counts that element's sites, in the structure's order.", "Our list of phases has no other structure of this formula, so none was compared.", "In a crystal of molecules, the gap in r²SCAN+rVV10 was typically 35 to 45% narrower than by G₀W₀ in our tests."], "structure": {"cell": {"a": 13.254, "b": 5.301, "c": 16.362, "beta": 98.96}, "sites": [["Zn", "2a", 0, -0.0304, 0], ["C", "4c", 0.0836, 0.4853, 0.8238], ["C", "4c", 0.0904, 0.4874, 0.1999], ["C", "4c", 0.0934, 0.3012, 0.1407], ["C", "4c", 0.0823, 0.2936, 0.8818], ["C", "4c", 0.1092, 0.6379, 0.5995], ["C", "4c", 0.1549, 0.8329, 0.5626], ["C", "4c", 0.163, 0.4486, 0.6455], ["C", "4c", 0.1869, 0.6035, 0.2443], ["C", "4c", 0.1843, 0.1541, 0.3812], ["C", "4c", 0.2304, 0.9586, 0.3429], ["C", "4c", 0.2389, 0.3386, 0.4279], ["O", "4c", 0.2281, 0.0357, 0.7667], ["N", "4c", 0.0059, 0.2058, 0.1003], ["N", "4c", -0.002, 0.5808, 0.7834], ["N", "4c", 0.1653, 0.7919, 0.2956], ["H", "4c", 0.0891, 0.8156, 0.2957], ["H", "4c", 0.1086, 0.9751, 0.5271], ["H", "4c", 0.124, 0.2989, 0.6727], ["H", "4c", 0.155, 0.5645, 0.8114], ["H", "4c", 0.1645, 0.2316, 0.1244], ["H", "4c", 0.1521, 0.2124, 0.9143], ["H", "4c", 0.1986, 0.4854, 0.4556], ["Br", "4c", 0.156, 0.7592, 0.0164], ["F", "4c", 0.0063, 0.6312, 0.5899], ["F", "4c", 0.0809, 0.1579, 0.3705]], "relaxed_in": "r²SCAN+rVV10", "before_relaxation": {"source": "a measured one from the Crystallography Open Database", "space_group": "C2", "cell": {"a": 13.622, "b": 5.507, "c": 16.919, "beta": 100.3}, "sites": [["Zn", "2a", 0, 0, 0], ["C", "4c", 0.0812, 0.4853, 0.8311], ["C", "4c", 0.0834, 0.5043, 0.1953], ["C", "4c", 0.0835, 0.3403, 0.1402], ["C", "4c", 0.0857, 0.3073, 0.8889], ["C", "4c", 0.115, 0.6083, 0.603], ["C", "4c", 0.161, 0.7933, 0.5677], ["C", "4c", 0.172, 0.4363, 0.6492], ["C", "4c", 0.18, 0.6093, 0.2421], ["C", "4c", 0.1808, 0.1303, 0.3773], ["C", "4c", 0.2236, 0.9383, 0.3407], ["C", "4c", 0.24, 0.3063, 0.4233], ["O", "4c", 0.2412, 0.0523, 0.7688], ["N", "4c", 0.0019, 0.2383, 0.095], ["N", "4c", 0.0037, 0.5853, 0.7886], ["N", "4c", 0.1567, 0.7993, 0.291], ["H", "4c", 0.0945, 0.8309, 0.2893], ["H", "4c", 0.1216, 0.911, 0.5374], ["H", "4c", 0.1401, 0.3162, 0.6743], ["H", "4c", 0.1424, 0.5401, 0.8214], ["H", "4c", 0.1453, 0.2872, 0.1311], ["H", "4c", 0.1457, 0.2402, 0.9147], ["H", "4c", 0.2106, 0.4312, 0.4475], ["Br", "4c", 0.1526, 0.8028, 0.0227], ["F", "4c", 0.0141, 0.6043, 0.5964], ["F", "4c", 0.0824, 0.1373, 0.3707]]}}, "values": {"formation_energy_eV_per_atom": -0.286, "energy_above_hull_meV_per_atom": 294, "cohesive_energy_eV_per_atom": 5.09, "band_gap_eV": 2.5, "gap_is_direct": false, "least_direct_gap_eV": 2.52, "density_g_per_cm3": 2.03, "volume_Å3_per_atom": 11.13, "magnetic_order": "none", "covalent_groups_of_non_metals_per_formula_unit": {"C11H7F2N3O": 2}, "dimensions_of_bonding": 0, "is_polar": true, "nearest_neighbours_Å": {"N–H": 1.02, "C–H": 1.08, "C–O": 1.22, "C–N": 1.32, "C–F": 1.35, "Zn–N": 2.06, "Zn–Br": 2.33}, "neighbours": {"Zn": "2 N at 2.06 Å (105° apart) and 2 Br at 2.33 Å [ZnN₂Br₂ tetrahedron, angles 105 to 123°]", "C1, C3 and C4": "1 H at 1.08 Å, 1 N at 1.32 to 1.34 Å and 1 C at 1.39 Å (N–C–C 120 to 121°)", "C2 and C10": "1 N at 1.34 to 1.38 Å and 2 C at 1.39 to 1.50 Å", "C5 and C9": "1 F at 1.35 Å and 2 C at 1.37 to 1.40 Å", "C6, C7 and C11": "1 H at 1.08 Å and 2 C at 1.37 to 1.40 Å (C–C–C 118 to 119°)", "C8": "1 O at 1.22 Å, 1 N at 1.36 Å and 1 C at 1.50 Å", "O": "1 C at 1.22 Å", "N1": "2 C at 1.33 and 1.34 Å (119° apart) and 1 Zn at 2.06 Å", "N2": "2 C at 1.32 and 1.34 Å (118° apart)", "N3": "1 H at 1.02 Å and 2 C at 1.36 and 1.38 Å (C–N–C 130°)", "H1": "1 N at 1.02 Å, facing 1 N at 2.02 Å (N–H···N 113°)", "H2, H3, H4, H5, H6 and H7": "1 C at 1.08 Å", "Br": "1 Zn at 2.33 Å", "F1 and F2": "1 C at 1.35 Å"}, "lowest_mixture_of_other_formulas": [{"formula": "C", "share_of_atoms": 0.412}, {"formula": "NH4Br", "space_group": "P-43m", "share_of_atoms": 0.235, "formation_energy_eV_per_atom": -0.6, "structure_is_from": "the Materials Project"}, {"formula": "NH4HF2", "space_group": "Pmna", "share_of_atoms": 0.105, "formation_energy_eV_per_atom": -1.183, "structure_is_from": "the Materials Project"}, {"formula": "(NH4)2ZnF4", "space_group": "P2_1/c", "share_of_atoms": 0.098, "formation_energy_eV_per_atom": -1.304, "structure_is_by_analogy": true}, {"formula": "CO2", "space_group": "Pa-3", "share_of_atoms": 0.059, "formation_energy_eV_per_atom": -1.384, "structure_is_from": "the Materials Project"}, {"formula": "N2", "space_group": "P4_2/mnm", "share_of_atoms": 0.052, "formation_energy_eV_per_atom": -0.047, "structure_is_from": "the Materials Project"}, {"formula": "ZnF2", "space_group": "P4_2/mnm", "share_of_atoms": 0.039, "formation_energy_eV_per_atom": -2.619, "structure_is_from": "the Materials Project"}], "energy_above_that_mixture_meV_per_atom": 294}, "measured": ["Measured at 298 K: a = 13.622 Å, b = 5.507 Å, c = 16.919 Å and β = 100.30° (Khavasi and Rahimi, CrystEngComm, 2019; COD 7232524). The relaxed volume is 9.1% smaller. In the measured cell, the relaxed fractional coordinates put every atom but H within 0.28 Å of its measured place, and every H within 0.44 Å. A measured place of H is often rough, above all where it was found with X-rays, which hardly see H and put it too near the atom that it is bonded to. One C atom's nearest O in the measured crystal lies at 1.16 Å, and in the relaxed one those two lie 1.22 Å apart. One C atom's 2 nearest C in the measured crystal lie at a mean of 1.41 Å, and in the relaxed one the same atoms lie at a mean of 1.44 Å. Either the calculation or the measurement may be at fault, since published coordinates are often much less sure than the cell."], "notes_on_the_results": {"notes": ["DFT reaches this structure both by itself and after a learned potential has taken the relaxation's first steps. No distortion of lower symmetry was looked for, except any that an order of spins or orbitals brings, so the crystal may be unstable against one.", "Its volume ends 9% smaller than in the measured structure from which it began. The calculation leaves out thermal and zero-point expansion.", "The strongest bonds, judged by their lengths, form separate ZnC₂₂O₂N₆H₁₄Br₂F₄ groups, and the shortest contact between those is H–F at 2.61 Å. Between atoms other than H it is F–F at 2.88 Å.", "The formation energy is relative to hcp Zn, graphite, O₂ molecules, N₂ molecules, H₂ molecules, solid Br₂ and F₂ molecules.", "No moments survive from a start with parallel spins.", "The band gap is indirect, from a point near k = (0.28, 0.4, 0.22) to Γ. The least direct gap lies at a point near k = (0.31, 0.37, −0.22). Here k is in the reciprocal axes of the conventional cell."]}, "run_times": {"relaxation_and_ground_state": ["The learned potential PET-MAD, first guess at the structure, which DFT may not use (51 atoms): 41 s on 4 vCPUs (Intel Xeon).", "r²SCAN+rVV10 single point, 2 runs (51 atoms, 16 k-points, spin-polarised): 20 to 27 s each on 16 vCPUs.", "r²SCAN+rVV10 relaxation, 5 runs (51 atoms): from 12 s (25 k-points, 2 steps) to 42 s (80 k-points, 2 steps) on 16 vCPUs, summing to 2.4 min.", "r²SCAN+rVV10 single point with band energies, 2 runs (51 atoms, 25 k-points): 42 s (bands at 35 k-points) and 83 s (bands at 65 k-points) on 16 vCPUs (Intel Xeon).", "Together these used 87 vCPU-minutes."]}}